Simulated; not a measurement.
{"formula": "CuZnSb2", "space_group": "P-3m1", "property": "orbital make-up of the electronic states", "method": {"name": "r²SCAN, with Löwdin's projections of the states", "program": "our DFT code", "known_error": "In our tests on 61 crystals, our DFT code and VASP agreed within 0.05 eV on a centre and 1 point on a share nine times in ten, but another choice of orbitals often changes a share by 10 to 60% of itself, and typically moves a centre by 0.1 eV, or by 0.3 for an early metal's d and 0.7 for a metal's p."}, "notes": ["Our DFT code projects the states on free atoms' orbitals, made orthogonal by Löwdin's method, and our own script averages over energy, so counts and shares are approximate.", "A shell's centre is the mean energy of the middle 80% of its filled states, over all its element's atoms, and its marks are the means around their 10% and 90% points. Its count includes its share of the bonds, so a formally empty shell has one too.", "In our tests against measurement (in arXiv:1505.05245 and arXiv:2007.11150), r²SCAN put the d states of Zn and Cd 1.6 to 3.2 eV too high.", "Energies are from the Fermi level, and states are counted down to −12 eV, or −17 for Zn 3d, Sb 5s and Sb 5p. A shell may have gaps between its marks, so its centre is a mean and needn't be a level. Weight in a distant band can pull a mark far out, and the centre too.", "Densities of states are of both spins, and are converged to about 5%, except beside narrow peaks and in dips. Those at the Fermi level are averaged over about 0.1 eV, so beside a steep edge they take in its tail.", "The rest of the states lies in shells that aren't named, such as most elements' outer s, or in no orbital, as between the atoms. Most metals' empty p shells aren't projected on, so their neighbours' counts and shares take in part of that weight.", "These states are calculated without spin–orbit coupling, which would split Sb 5p."], "values": {"filled_shells": {"Cu 3d": {"electrons_per_atom": 9.7, "centre_eV": -3.63, "lower_mark_eV": -4.5, "upper_mark_eV": -2.6}, "Zn 3d": {"electrons_per_atom": 10.0, "centre_eV": -7.83, "lower_mark_eV": -8.0, "upper_mark_eV": -7.6}, "Sb 5s": {"electrons_per_atom": 1.9, "centre_eV": -9.4, "lower_mark_eV": -11.5, "upper_mark_eV": -3.5}, "Sb 5p": {"electrons_per_atom": 3.7, "centre_eV": -3.37, "lower_mark_eV": -7.0, "upper_mark_eV": -0.6}}, "states_at_the_fermi_level_per_eV_per_atom": 0.44, "mean_states_per_eV_per_atom_in_ranges_from_the_fermi_level": {"−1.5 to 0 eV": 0.39, "−0.3 to 0 eV": 0.45, "0 to 0.3 eV": 0.4, "0 to 1.5 eV": 0.38}, "shares_at_the_fermi_level_percent": {"Sb 5p": 71, "Cu 3d": 9, "Sb 5s": 5, "Zn 3d": 1, "the rest": 14}, "states_at_the_fermi_level_per_eV_per_atom_of_its_element": {"Cu 3d": 0.17, "Zn 3d": 0.015, "Sb 5s": 0.042, "Sb 5p": 0.62}}, "structure": {"cell": {"a": 4.294, "c": 5.189}, "sites": [["Cu", "1a", 0, 0, 0], ["Zn", "1b", 0, 0, 0.5], ["Sb", "2d", "1/3", "2/3", 0.2319]], "relaxed_in": "r²SCAN", "starting_structure": "a calculated one from the Alexandria database"}, "ground_state": {"method": "r²SCAN", "program": "our DFT code", "energy_above_hull_meV_per_atom": 139, "magnetic_order": "none"}, "notes_on_the_results": {"notes": ["Within 1.5 eV of the Fermi level the density of states, per eV and atom and averaged over about 0.1 eV, is highest (0.47) at −0.35 eV. Within 1.5 eV of the Fermi level it is lowest (0.30) at −1.00 eV."]}, "run_times": {"this_property": ["Our DFT code, r²SCAN single point with density of states (4 atoms, 700 k-points, 4,212-point k-mesh for the density of states): 20 s on 4 vCPUs (AMD EPYC)."]}}